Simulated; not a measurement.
{"formula": "SbSI", "space_group": "Pnma", "property": "the electronic and static permittivities, Born charges and optical vibrations at Γ", "method": {"name": "the dielectric response, starting from the crystal as relaxed in r²SCAN", "program": "our DFT code", "run_in": "r²SCAN", "as_run": ["Our DFT code calculated the response to a field and the vibrations at Γ by perturbation theory in r²SCAN, for the relaxed crystal."], "by_quantity": ["birefringence: r²SCAN, of the electrons alone, at long wavelengths; in size", "refractive index: r²SCAN, of the electrons alone, at long wavelengths"], "in_general": "Perturbation theory gives the electronic permittivity and, except in most magnets, the Born charges. Where it can't take the ground state's functional, another stands in. Harmonic vibrations give the ions' part. Against measurements, r²SCAN's electronic permittivity was typically 5% off (HSE06's 2%), at worst 31% high or 66% low, and the top frequency 3%. Across 120 crystals, r²SCAN's static permittivity was typically 4% off below 20, and 21% above. Our DFT code gives the electrons' response and force constants. A repeat uses VASP. Our own scripts take slopes where runs give only forces or Berry phases, impose symmetry and sum rules, find the modes, and apply Gonze and Lee's formulas."}, "notes": ["Our DFT code calculated the response to a field and the vibrations at Γ by perturbation theory in r²SCAN, for the relaxed crystal."], "caution": "Some of these results are doubtful; see the notes after them.", "structure": {"cell": {"a": 8.894, "b": 4.11, "c": 10.46}, "sites": [["Sb", "4c", 0.1077, 0.25, 0.1247], ["S", "4c", 0.3484, 0.25, 0.4598], ["I", "4c", 0.0149, 0.25, 0.6775]], "relaxed_in": "r²SCAN", "starting_structure": "a measured one from the Crystallography Open Database"}, "values": {"electronic_permittivity": 8.21, "static_permittivity": null, "refractive_index": 2.865, "birefringence": 1.009, "lowest_optical_vibration_at_Γ_in_cm⁻¹": 13, "highest_vibration_at_Γ_without_the_longitudinal_shift_in_cm⁻¹": 330, "highest_vibration_at_Γ_with_the_longitudinal_shift_in_cm⁻¹": 335}, "notes_on_the_results": {"notes": ["Electronic permittivity ε∞, with the ions held: 5.55 along a, 11.32 along b and 7.75 along c, with a mean of 8.21. Well below the gap and above the vibrations, the mean gives a refractive index of 2.865, and the birefringence is 1.009.", "Born charges in e, as means over directions: Sb +4.08 (principal values +1.70, +3.65 and +6.91), S −2.12 (principal values −3.85, −1.92 and −0.60), I −1.96 (principal values −3.05, −2.31 and −0.52).", "The static permittivity is too unsure to count as a result. A polar vibration, at 13 cm⁻¹, is too near zero to tell whether the crystal would distort, since for such a vibration a real frequency under 20 cm⁻¹ can't be told from an imaginary one. As calculated, the static permittivity would be 7.30 along a, 1716 along b and 15.3 along c, with a mean of 579. The polar vibrations' mean frequency, weighted by what each adds and taken over inverse squares, is only roughly 13 cm⁻¹.", "Optical vibrations at Γ, without the longitudinal shift, run from 13 to 330 cm⁻¹, and number 33. The lowest one's kinetic energy is 55% Sb and 43% I, and the highest one's 79% S and 20% Sb. With the field that a long polar wave brings, the highest frequency in any direction is 335 cm⁻¹."], "on_the_method": {"caveats": ["The static permittivity is too unsure to count as a result. A polar vibration, at 13 cm⁻¹, is too near zero to tell whether the crystal would distort, since for such a vibration a real frequency under 20 cm⁻¹ can't be told from an imaginary one."]}}, "run_times": {"this_calculation": ["Our DFT code, r²SCAN DFPT Γ-point phonons, permittivity and Born charges with their ground state (12 atoms, 40 k-points, 672-point k-mesh for the field's response in a reduced basis): 4.2 min on 16 vCPUs (AMD EPYC)."]}}